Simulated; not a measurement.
{"material": "amorphous Ge₆₀Bi₃₄Si₆ oxide", "family": "optical oxide films and glasses", "design": {"base": "Ge", "second": "Si", "second_percent": 6, "third": "Bi", "third_percent": 34, "fourth": null, "fourth_percent": 0}, "nominal_atomic_percent": {"Bi": 12.01, "Ge": 21.2, "O": 64.66, "Si": 2.12}, "method": "The learned potential PET-MAD-S 1.6 cooled 6 melts of about 99 atoms (starting temperature 3400 to 4100 K) at 75 to 91 K/ps, with its pressure corrected to DFT's, to 45% of their starting temperature, and then to 300 K in a few ps. r²SCAN+rVV10 then relaxed each glass's atoms and volume at 0 K. Springs kept the hot anions from pairing. So fast a quench leaves more disorder than a real glass has, and the composition may really crystallise or unmix. VASP then calculated the cells in r²SCAN+rVV10 at one k-point, without spin. A cell counts as relaxed if no force is over 0.15 eV/Å. A learned potential proposes how the ions follow a strain or a field, and directions in which it slides are pinned. That can leave one cell's modulus a fifth too high. The moduli are Voigt's averages, an upper bound. Neighbours are counted within 1.32 times the cation's usual distance to its three nearest anions, and their means are over the cations. The mean bond length averages each kind of bond's median. The formation energy is from the elements' crystals and molecules, whose runs had their own cutoff and k-meshes, with no correction. The electrons' responses are plain r²SCAN's. ε∞ and the Born charges are from our DFT code, by perturbation theory on a 3×3×3 mesh, and the ions' part of κ from its r²SCAN+rVV10 forces at one k-point. For the charges and the ions' part, our DFT code first relaxed each cell's atoms and volume again, in r²SCAN+rVV10. ε∞, the other values and any relaxed structure shown are of the cells as VASP had relaxed them. The spectrum is VASP's, of independent electrons on a 2×2×2 mesh, with the empty bands raised by HSE06's shift. Tauc's line is fitted where α is 30,000 to 200,000 per cm, and no gap is given where it ends well below the cells' lowest transitions. The index is at 633 nm, from our DFT code's ε∞, with that spectrum's dispersion.", "check_against_measurements": {"summary": "Against measurements on dense films and bulk glasses of oxides and oxynitrides, this method's mean error, and its root-mean-square error in a change, were: density 1% low and 5% (45 cases); Young's modulus 18% low and 21% (29 cases); index 1% high and 3% (34 cases); dielectric constant κ 3% low and 37% (76 cases); Tauc gap 13% low and 23% (31 cases, and 1 with no value). Over amorphous materials of all sorts, they were 1% high and 2% for 50 bond lengths, and 1% high and 13% for 53 coordination numbers. No formation energy or thermal conductivity was compared. Those cases had ε∞, the Born charges and the forces from VASP, so the index and κ with our DFT code's haven't been compared with measurements.", "properties": {"density": {"bar": "met", "least_change_taken_as_resolved": "12%"}, "Young's modulus": {"bar": "missed, with an error in a change of 21% (23% among films), against a bar of 11% and 64% for predicting no change", "least_change_taken_as_resolved": "26%"}, "refractive index": {"bar": "missed, with an error in a change of 4.1% among films, against a bar of 3.5% and 19% for predicting no change", "least_change_taken_as_resolved": "7%"}, "dielectric constant κ": {"bar": "missed, with an error in a change of 37% (45% among films), against a bar of 15% and 90% for predicting no change", "least_change_taken_as_resolved": "57%"}, "Tauc gap": {"bar": "missed, with an error in a change of 23%, against a bar of 9% and 39% for predicting no change", "least_change_taken_as_resolved": "26%"}, "mean bond length": {"bar": "missed, with an error in a change of 2.7% among films, against a bar of 2% and 22% for predicting no change", "least_change_taken_as_resolved": "4%"}, "mean coordination number": {"bar": "missed, with an error in a change of 13% (15% among films), against a bar of 10% and 69% for predicting no change", "least_change_taken_as_resolved": "17%"}}}, "density_g_per_cm3": {"mean": 5.778, "standard_error": 0.061, "cells": 6}, "youngs_modulus_gpa": {"mean": 52.826, "standard_error": 2.472, "cells": 5}, "refractive_index": {"mean": 1.951, "standard_error": 0.018, "cells": 4}, "static_dielectric_constant": {"mean": 13.409, "standard_error": 0.963, "cells": 4}, "tauc_gap_ev": {"mean": 4.264, "standard_error": 0.028, "cells": 4}, "mean_coordination": {"mean": 4.605, "standard_error": 0.025, "cells": 6}, "mean_bond_length_angstrom": {"mean": 1.972, "standard_error": 0.013, "cells": 6}, "formation_energy_ev_per_atom": {"mean": -1.701, "standard_error": 0.004, "cells": 6}, "reuss_lower_bound_on_youngs_modulus_gpa": 47.608, "neighbours": {"Bi": {"O": {"number": 5.333, "median_distance_angstrom": 2.296}}, "Ge": {"O": {"number": 4.246, "median_distance_angstrom": 1.77}}, "O": {"Bi": {"number": 1.0, "median_distance_angstrom": 2.296}, "Ge": {"number": 1.393, "median_distance_angstrom": 1.77}, "Si": {"number": 0.125, "median_distance_angstrom": 1.628}}, "Si": {"O": {"number": 4.0, "median_distance_angstrom": 1.628}}}, "spectrum": {"note": "Near and below the gap it includes the defect states that so fast a quench leaves.", "photon_energy_ev": [3.3, 3.8, 4.3, 4.8, 5.3, 5.8, 6.3, 6.8, 7.3], "epsilon_2": [0.0, 0.0, 0.033, 0.464, 1.564, 2.765, 3.651, 3.861, 3.749]}, "notes_on_the_results": {"remarks": ["Cell 1 gave no elastic constants. They came out unstable, which this method's noise can cause.", "HSE06's highest filled and lowest empty levels at Γ, which may be a defect's, lie 4.52, 4.07, 4.13, 4.32 eV apart in the cells. It puts the six levels on each side of the gap 0.91 eV further apart, on average, than r²SCAN does.", "Tauc's line is fitted to the cells' mean r²SCAN spectrum of independent electrons, raised by that much, where α is 30,000 to 200,000 cm⁻¹. α first reaches 10,000 cm⁻¹ at 4.45 eV and 100,000 cm⁻¹ at 5.10 eV.", "The cells' own indices are 1.929, 1.990, 1.970, 1.913, and those cells' mean density is 5.761 g/cm³."]}, "run_times": ["r²SCAN response to a field in our DFT code, 8 runs (99 atoms): 30 to 40 s each on one H100.", "r²SCAN+rVV10 relaxation in our DFT code, 4 runs (99 atoms): 48 to 93 s each on 8 vCPUs (AMD EPYC).", "r²SCAN+rVV10 force constants in our DFT code, along moves proposed by the learned potential PET-MAD-S 1.6, 4 runs (99 atoms): 158 to 753 s each on 8 vCPUs (AMD EPYC, Intel Xeon)."]}